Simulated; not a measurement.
{"formula": "Cu2TiS3", "space_group": "Cc", "property": "relaxed structure and formation energy", "method": {"name": "r²SCAN", "program": "dft", "known_error": "On compounds other than oxides and halides in our tests, it missed measured formation enthalpies by 0.06 eV per atom and volumes by 1.6% on average. Its competing phases and elements may have used any of our builds. Put on one zero, their energies agreed within 0.13 meV per atom in nine of ten, but about one magnetic run in fifty ended in another state."}, "notes": ["A learned potential took the relaxation's first steps, and DFT finished it. No distortion of lower symmetry was looked for, except any that an order of spins or orbitals brings, so the crystal may be unstable against one.", "The hull is built from a list of measured and predicted phases of these elements, in the same method. Most of those were relaxed by a learned potential and then loosely by DFT, which in a few left the potential's cell as it was.", "In our tests the cohesive energies of 22 transition metals missed by 0.4 eV per atom on average, and a compound carries its elements' errors in proportion.", "A label such as Cu1 counts that element's sites, in the structure's order.", "The formation energy is relative to fcc Cu, ω-Ti (lower in r²SCAN than its usual form) and orthorhombic S₈.", "r²SCAN puts Cu's and Ag's filled d levels too high, so such a compound's gap is typically 0.6 to 1.1 eV too narrow, and can close."], "caution": "Some of these results are doubtful; see the notes after them.", "structure": {"cell": {"a": 6.416, "b": 11.195, "c": 6.571, "beta": 109.07}, "sites": [["Cu", "4a", 0, 0.0863, 0], ["Cu", "4a", 0.0186, 0.248, 0.5033], ["Ti", "4a", 0.0217, 0.4166, 0.0121], ["S", "4a", 0.3848, 0.087, 0.1329], ["S", "4a", 0.3931, 0.4169, 0.1328], ["S", "4a", 0.3946, 0.2457, 0.6365]], "relaxed_in": "r²SCAN", "before_relaxation": {"source": "a calculated one from the Open Quantum Materials Database", "space_group": "Cc", "cell": {"a": 6.455, "b": 11.246, "c": 6.589, "beta": 108.98}, "sites": [["Cu", "4a", 0, 0.0847, 0], ["Cu", "4a", 0.0206, 0.2507, 0.5019], ["Ti", "4a", 0.0236, 0.4173, 0.0125], ["S", "4a", 0.385, 0.0861, 0.134], ["S", "4a", 0.3943, 0.415, 0.132], ["S", "4a", 0.3956, 0.2459, 0.6347]]}}, "values": {"formation_energy_eV_per_atom": -0.885, "energy_above_hull_meV_per_atom": 41, "cohesive_energy_eV_per_atom": 4.44, "band_gap_eV": 0.67, "gap_is_direct": false, "least_direct_gap_eV": 0.84, "density_g_per_cm3": 4.04, "volume_Å3_per_atom": 18.59, "magnetic_order": "none", "dimensions_of_bonding": 3, "is_polar": true, "nearest_neighbours_Å": {"Ti–S": 2.25, "Cu–S": 2.28}, "neighbours": {"Cu1": "4 S (2 at 2.28, 1 at 2.29 and 1 at 2.33 Å) [CuS₄ tetrahedron, angles 105 to 114°]", "Cu2": "4 S (2 at 2.28, 1 at 2.29 and 1 at 2.31 Å) [CuS₄ tetrahedron]", "Ti": "4 S (2 at 2.25, 1 at 2.34 and 1 at 2.36 Å) [TiS₄ tetrahedron]", "S1": "2 Cu at 2.31 and 2.33 Å and 2 Ti at 2.34 and 2.36 Å", "S2": "1 Ti at 2.25 Å and 3 Cu (1 at 2.28 and 2 at 2.29 Å)", "S3": "1 Ti at 2.25 Å and 3 Cu at 2.28 Å"}, "shortest_distances_of_other_pairs_Å": {"Cu–Cu": 3.61, "Cu–Ti": 3.63, "Ti–Ti": 3.78}, "lowest_mixture_of_other_formulas": [{"formula": "Cu4TiS4", "space_group": "I-42m", "share_of_atoms": 0.5, "formation_energy_eV_per_atom": -0.729, "structure_is_from": "the Materials Project"}, {"formula": "CuTi2S4", "space_group": "Fd-3m", "share_of_atoms": 0.389, "formation_energy_eV_per_atom": -1.359, "structure_is_from": "the Materials Project"}, {"formula": "CuS", "space_group": "R-3m", "share_of_atoms": 0.111, "formation_energy_eV_per_atom": -0.293, "structure_is_from": "our own calculations"}], "energy_above_that_mixture_meV_per_atom": 41}, "notes_on_the_results": {"notes": ["With a gap as narrow as this crystal's, r²SCAN can put the wrong valley lowest, as it does in Ge.", "Through its 4 S, each Cu shares corners with 7 Cu (Cu–S–Cu 105 to 113°) and 5 Ti. Through its 4 S, Ti shares corners with 10 Cu and 2 Ti (Ti–S–Ti 107°).", "Another structure of this formula, one built by analogy with a form of Cu₂TiTe₃, in space group C2/m, lies 21 meV per atom below the crystal. That structure has a formation energy of −0.906 eV per atom and 17.1 Å³ per atom, and is listed with 12 atoms in its primitive cell. On its own mesh of k-points, that structure's gap is 0.5 eV in r²SCAN (a full calculation, which looks between those k-points, may find it up to 1 eV narrower, or closed).", "The CuS in the mixture lies 8 meV per atom below a measured form, which is in space group P6_3/mmc (COD 9009723).", "No moments survive from a start with parallel spins.", "The band gap is indirect, from a point near k = (0.32, 1, −0.23) to a point near k = (0.02, 0, 0.14). The least direct gap lies at a point near k = (0.33, 1, −0.13). Here k is in the reciprocal axes of the conventional cell."]}, "run_times": {"relaxation_and_ground_state": ["The learned potential PET-MAD, first guess at the structure, which DFT may not use (12 atoms): 9 s on 4 vCPUs (AMD EPYC).", "r²SCAN single point, 3 runs (12 atoms): from 20 s (36 k-points, spin-polarised) to 29 s (192 k-points) on 4 vCPUs (AMD EPYC), summing to 77 s.", "r²SCAN relaxation (12 atoms, 100 k-points, 6 steps): 15 s on 16 vCPUs (AMD EPYC).", "r²SCAN single point with band energies (12 atoms, 108 k-points, bands at 195 k-points): 19 s on 16 vCPUs (AMD EPYC).", "r²SCAN single point with band energies, 2 runs (12 atoms, 108 k-points): 17 s (bands at 23 k-points) and 24 s (bands at 15 k-points) on 4 vCPUs (AMD EPYC).", "Together these used 18 vCPU-minutes."]}}